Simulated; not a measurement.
{"material": "amorphous SiO₂/largely crystalline HfO₂ with an oxide layer of 75% Ta and 25% Ce", "family": "dipole layers between amorphous silica and largely crystalline hafnia", "design": {"dopant": "Ce", "codopant": "Ta", "share": 75}, "added_cations_1e14_per_cm2": {"Ce": 1.81, "Ta": 5.44}, "method": "Learned potentials made this structure. NEP89 quenched the two films, and PET-MAD relaxed them, and then, with every mass set to 25 u, melted the middle of the stack at 5000 K, held it at 3200 K for 4.5 ps, cooled it to 1400 K in 9 ps and then to 100 K, and relaxed it. r²SCAN at 500 eV (PAW, Γ point, dipole correction) then relaxed it for up to 12 steps, towards 0.12 eV/Å. Atoms tagged 0 stayed where the potentials put them, and those tagged 2 moved as one body. The undoped stacks' and crystalline oxides' values were calculated beforehand in the DFT code, with the same PAW files. A threshold shift is the vacuum step of a blank, which is the same stack with a layer of HfO₂, less this stack's.", "check_against_measurements": "This method missed its check: for six elements, differences between mean shifts were 0.32 V off, where 0.25 was allowed and predicting no change gives 0.44. That supports a large change's direction, and not its size. The other quantities are unchecked. No measured shift was compared for Ce.", "limits": "There is no silicon channel, gate metal or fixed charge, and the layer was put at the interface by hand. The potentials have no explicit long-range electrostatics. PET-MAD's energies favour large dipoles more than r²SCAN's do, so it probably exaggerates differences between layers. The slab's free faces can set its gap. The melt's height is fixed by an assumed volume for each oxide, which the added thickness mostly repeats.", "note": "This is one small glass. Its step scatters from glass to glass by 0.6 to 1.2 V, depending on the layer, so only the mean of many is a prediction. A state's shares are as the DFT code divides it among the atoms, and another division would give other shares.", "zero_of_the_shifts": "The blank only adds HfO₂ to HfO₂, which should shift nothing, yet its vacuum step lies 0.26 ± 0.05 V from that of the stack with no layer, for an unknown cause. So the zero of these shifts is unsure by about that much, and those from the blank were mostly more negative than the measured ones.", "threshold_shift_of_all_cells_V": {"mean": -0.377, "standard_error": 0.063, "cells": 125, "mean_from_the_stack_with_no_layer": -0.113}, "r2SCAN": {"vacuum_step_hafnia_less_silica_eV": -0.613, "slab_gap_eV": 1.178, "highest_filled_state_shares": {"O": 0.95, "Si": 0.0, "Hf": 0.05, "Ce": 0.0, "Ta": 0.0}, "lowest_empty_state_shares": {"O": 0.04, "Si": 0.0, "Hf": 0.0, "Ce": 0.96, "Ta": 0.0}, "threshold_shift_V": -1.242, "largest_force_left_eV_per_angstrom": 0.11, "dopants": {"Ce": {"effective_coordination_number": 4.72, "oxygen_bond_angstrom": 2.208, "share_of_its_oxygens_on_Si": 0.5, "share_of_its_oxygens_on_Hf": 0.3}, "Ta": {"effective_coordination_number": 5.44, "oxygen_bond_angstrom": 1.972, "share_of_its_oxygens_on_Si": 0.22, "share_of_its_oxygens_on_Hf": 0.67}}, "Si_O_Si_bridges": 43, "oxygens_on_one_Si": 10, "O_O_bonds": 0}, "structure_from_the_learned_potentials": {"cell_angstrom": [10.5, 10.5, 30.0], "elements": "O O O O O O O O O O Si O O Si O Si O Si Si Si O O Si O Si Si O O O O O O O O O Si Si Si Si O O O O Si Si Si Si O O O O O O Si O Si Si Si O Si Si O O O Si O O O O O O O Hf O O Hf O O O Hf Hf O Hf O Hf Hf Hf Hf O Hf O O Hf O O O Hf Hf Hf O O O O O O O O O O O O Hf Hf O Hf Hf O O O Hf O O Hf O O O O O Hf O O O O O O Hf O O Hf O O O O Hf Ce O O Ta Ta O Ta O Ta O O Ta O O O O Ce O O Ta O O O O O O O", "tags": "000000101001100110010111001110000001011111110011010100101011101010111111111211222211112211212122112222211112221211221211111121212122122122112222111111111111111111111111111", "positions_angstrom": [[5.554, 1.892, 6.444], [6.562, 4.452, 5.936], [10.26, 9.547, 7.882], [0.335, 1.472, 9.001], [4.855, 10.169, 7.809], [3.696, 0.195, 5.468], [0.374, 4.357, 10.261], [0.95, 10.071, 5.555], [0.952, 8.26, 12.567], [6.982, 8.707, 7.91], [5.445, 3.518, 6.739], [6.502, 6.864, 12.421], [1.534, 7.345, 16.527], [2.313, 3.588, 6.372], [0.058, 5.784, 8.147], [3.529, 7.091, 9.799], [2.428, 4.567, 18.155], [0.138, 5.9, 6.533], [1.889, 1.726, 8.604], [6.14, 7.842, 13.654], [4.656, 7.613, 8.714], [2.492, 5.95, 9.221], [1.173, 8.328, 10.982], [8.209, 3.929, 9.666], [2.177, 0.62, 5.928], [10.296, 10.442, 9.21], [0.431, 6.972, 10.448], [1.755, 0.904, 12.431], [9.288, 2.378, 11.23], [8.821, 9.131, 5.851], [3.919, 3.954, 6.281], [5.776, 3.847, 8.329], [0.394, 7.495, 6.183], [2.238, 0.575, 7.537], [6.264, 9.827, 5.668], [5.824, 10.248, 11.653], [7.304, 8.705, 6.296], [3.049, 1.39, 11.547], [0.885, 5.725, 9.515], [2.676, 8.344, 10.348], [8.856, 0.119, 9.967], [6.254, 5.392, 10.382], [4.155, 6.514, 11.159], [3.641, 4.031, 13.111], [7.601, 5.665, 6.379], [6.919, 4.729, 9.133], [8.675, 0.906, 11.387], [6.088, 9.316, 12.967], [7.612, 5.646, 8.001], [4.374, 0.476, 11.798], [9.173, 5.46, 5.932], [9.646, 0.45, 12.658], [2.057, 3.175, 7.92], [10.387, 9.056, 6.339], [0.636, 9.693, 10.344], [5.102, 0.3, 6.325], [5.506, 5.85, 11.702], [5.566, 8.991, 8.675], [2.658, 8.756, 14.685], [0.406, 1.362, 13.273], [9.356, 3.916, 10.794], [7.103, 7.134, 5.842], [7.184, 7.453, 14.837], [1.957, 2.213, 5.506], [5.314, 3.414, 15.607], [1.336, 4.87, 6.022], [5.812, 9.444, 10.224], [6.381, 2.217, 15.512], [2.378, 5.008, 13.236], [9.135, 4.874, 12.078], [2.765, 1.504, 9.949], [7.082, 0.798, 11.69], [3.414, 0.529, 20.408], [8.468, 7.47, 17.195], [0.505, 0.776, 14.817], [1.353, 7.388, 22.999], [2.072, 9.802, 19.582], [6.62, 7.996, 19.123], [8.353, 6.022, 24.475], [10.103, 4.723, 24.104], [4.856, 2.138, 23.002], [4.856, 6.019, 24.471], [8.428, 3.91, 18.314], [8.285, 4.797, 20.163], [5.423, 9.258, 17.929], [8.583, 8.691, 19.024], [6.601, 9.971, 24.101], [6.606, 4.726, 24.102], [1.29, 2.337, 17.109], [4.931, 2.929, 18.981], [6.602, 8.499, 22.709], [8.574, 5.023, 16.468], [1.352, 2.137, 23.004], [1.404, 4.634, 20.598], [1.352, 8.828, 24.524], [8.351, 0.77, 24.479], [6.546, 0.45, 20.447], [10.22, 5.985, 20.37], [10.101, 9.973, 24.102], [3.104, 3.248, 22.718], [10.104, 3.249, 22.716], [8.35, 8.828, 24.521], [4.857, 3.579, 24.529], [5.364, 7.382, 16.821], [1.334, 7.123, 20.936], [4.83, 6.995, 20.917], [3.351, 5.635, 15.877], [4.85, 0.769, 24.474], [10.103, 8.498, 22.712], [3.103, 8.5, 22.712], [1.232, 1.721, 20.834], [8.353, 7.387, 22.997], [3.138, 5.953, 20.409], [6.832, 2.478, 18.287], [4.852, 7.387, 22.998], [3.104, 4.723, 24.104], [4.405, 3.247, 16.97], [1.354, 6.018, 24.472], [4.892, 0.589, 18.762], [6.583, 6.148, 20.16], [3.936, 3.346, 14.621], [9.865, 2.62, 19.239], [1.276, 3.173, 19.275], [0.957, 9.765, 16.83], [8.354, 3.58, 24.529], [8.124, 1.877, 20.926], [10.1, 5.97, 22.517], [10.282, 5.035, 18.473], [8.353, 2.136, 23.004], [2.89, 7.138, 18.835], [1.353, 3.576, 24.532], [3.096, 0.721, 22.518], [5.088, 1.99, 20.861], [3.103, 5.972, 22.518], [10.099, 0.72, 22.519], [10.213, 6.316, 16.82], [4.853, 8.827, 24.525], [6.6, 0.721, 22.518], [9.795, 0.943, 20.415], [3.483, 8.985, 17.229], [1.35, 0.768, 24.476], [6.605, 5.971, 22.514], [6.606, 3.25, 22.715], [3.102, 9.974, 24.102], [0.64, 8.825, 14.621], [4.802, 4.696, 19.899], [10.493, 7.655, 18.711], [2.463, 4.057, 16.425], [7.023, 6.294, 16.398], [0.815, 4.712, 15.805], [1.761, 8.525, 18.268], [5.068, 4.68, 12.718], [10.434, 0.94, 16.777], [8.96, 2.265, 16.911], [8.405, 9.874, 20.645], [7.304, 0.992, 16.739], [8.528, 7.242, 20.636], [3.376, 2.881, 12.04], [6.025, 10.15, 16.275], [7.29, 10.333, 18.425], [0.231, 5.113, 13.478], [4.694, 7.443, 14.261], [9.913, 0.04, 18.558], [3.593, 7.529, 15.819], [0.307, 2.956, 13.427], [6.042, 4.85, 15.532], [10.102, 6.863, 14.795], [4.95, 9.816, 20.852], [3.071, 2.233, 19.243], [8.762, 0.019, 16.032], [6.769, 5.41, 18.21]]}, "structure_after_r2SCAN": {"cell_angstrom": [10.5, 10.5, 30.0], "elements": "O O O O O O O O O O Si O O Si O Si O Si Si Si O O Si O Si Si O O O O O O O O O Si Si Si Si O O O O Si Si Si Si O O O O O O Si O Si Si Si O Si Si O O O Si O O O O O O O Hf O O Hf O O O Hf Hf O Hf O Hf Hf Hf Hf O Hf O O Hf O O O Hf Hf Hf O O O O O O O O O O O O Hf Hf O Hf Hf O O O Hf O O Hf O O O O O Hf O O O O O O Hf O O Hf O O O O Hf Ce O O Ta Ta O Ta O Ta O O Ta O O O O Ce O O Ta O O O O O O O", "tags": "000000101001100110010111001110000001011111110011010100101011101010111111111211222211112211212122112222211112221211221211111121212122122122112222111111111111111111111111111", "positions_angstrom": [[5.554, 1.892, 6.444], [6.562, 4.452, 5.936], [10.26, 9.547, 7.882], [0.335, 1.472, 9.001], [4.855, 10.169, 7.809], [3.696, 0.195, 5.468], [0.386, 4.383, 10.263], [0.95, 10.071, 5.555], [1.02, 8.235, 12.539], [6.982, 8.707, 7.91], [5.445, 3.518, 6.739], [6.595, 6.934, 12.379], [1.64, 7.547, 16.43], [2.313, 3.588, 6.372], [0.058, 5.784, 8.147], [3.54, 7.112, 9.806], [2.561, 4.776, 18.026], [0.138, 5.9, 6.533], [1.889, 1.726, 8.604], [6.242, 7.944, 13.591], [4.656, 7.613, 8.714], [2.511, 5.944, 9.26], [1.187, 8.34, 10.954], [8.196, 3.94, 9.697], [2.177, 0.62, 5.928], [10.296, 10.442, 9.21], [0.425, 6.998, 10.416], [1.779, 0.997, 12.383], [9.337, 2.422, 11.218], [8.821, 9.131, 5.851], [3.919, 3.954, 6.281], [5.776, 3.847, 8.329], [0.394, 7.495, 6.183], [2.238, 0.575, 7.537], [6.264, 9.827, 5.668], [5.861, 10.32, 11.606], [7.304, 8.705, 6.296], [3.095, 1.446, 11.517], [0.897, 5.74, 9.509], [2.667, 8.371, 10.289], [8.864, 0.142, 9.97], [6.247, 5.487, 10.319], [4.193, 6.626, 11.188], [3.712, 4.114, 13.034], [7.601, 5.665, 6.379], [6.919, 4.729, 9.133], [8.697, 0.962, 11.372], [6.187, 9.406, 12.904], [7.612, 5.646, 8.001], [4.398, 0.512, 11.769], [9.173, 5.46, 5.932], [9.68, 0.532, 12.654], [2.057, 3.175, 7.92], [10.387, 9.056, 6.339], [0.631, 9.71, 10.356], [5.102, 0.3, 6.325], [5.564, 5.949, 11.672], [5.566, 8.991, 8.675], [2.751, 8.921, 14.589], [0.44, 1.501, 13.208], [9.369, 3.963, 10.801], [7.103, 7.134, 5.842], [7.304, 7.626, 14.77], [1.957, 2.213, 5.506], [5.432, 3.62, 15.514], [1.336, 4.87, 6.022], [5.835, 9.479, 10.204], [6.498, 2.425, 15.419], [2.436, 5.07, 13.135], [9.15, 4.953, 12.059], [2.792, 1.534, 9.927], [7.095, 0.901, 11.636], [3.554, 0.794, 20.306], [8.593, 7.655, 17.118], [0.601, 0.948, 14.752], [1.496, 7.677, 22.888], [2.231, 10.048, 19.459], [6.748, 8.22, 19.006], [8.495, 6.312, 24.364], [10.246, 5.012, 23.992], [4.998, 2.428, 22.891], [4.998, 6.309, 24.36], [8.562, 4.119, 18.247], [8.423, 5.048, 20.065], [5.521, 9.491, 17.835], [8.702, 8.914, 18.939], [6.744, 10.261, 23.99], [6.748, 5.016, 23.991], [1.421, 2.544, 16.99], [5.063, 3.204, 18.888], [6.744, 8.789, 22.598], [8.688, 5.222, 16.398], [1.495, 2.427, 22.892], [1.548, 4.9, 20.491], [1.494, 9.117, 24.413], [8.493, 1.059, 24.367], [6.692, 0.728, 20.332], [10.375, 6.251, 20.271], [10.243, 10.263, 23.991], [3.246, 3.538, 22.606], [10.246, 3.539, 22.604], [8.492, 9.118, 24.41], [4.999, 3.869, 24.417], [5.461, 7.583, 16.748], [1.481, 7.41, 20.813], [4.962, 7.276, 20.793], [3.432, 5.827, 15.759], [4.992, 1.059, 24.362], [10.246, 8.788, 22.601], [3.245, 8.79, 22.6], [1.381, 1.977, 20.725], [8.495, 7.677, 22.885], [3.282, 6.228, 20.302], [6.96, 2.678, 18.215], [4.994, 7.677, 22.886], [3.247, 5.012, 23.993], [4.541, 3.493, 16.887], [1.496, 6.308, 24.361], [5.02, 0.83, 18.655], [6.705, 6.397, 20.07], [4.029, 3.492, 14.563], [10.017, 2.842, 19.128], [1.418, 3.427, 19.18], [1.055, 9.949, 16.716], [8.496, 3.87, 24.417], [8.278, 2.143, 20.806], [10.243, 6.26, 22.405], [10.422, 5.252, 18.39], [8.496, 2.426, 22.892], [3.006, 7.345, 18.684], [1.495, 3.866, 24.42], [3.238, 1.011, 22.406], [5.23, 2.263, 20.747], [3.246, 6.262, 22.406], [10.241, 1.01, 22.407], [10.34, 6.509, 16.741], [4.995, 9.117, 24.414], [6.743, 1.011, 22.406], [9.936, 1.187, 20.321], [3.586, 9.214, 17.115], [1.492, 1.058, 24.365], [6.747, 6.261, 22.403], [6.748, 3.539, 22.603], [3.244, 10.264, 23.991], [0.739, 9.014, 14.542], [4.924, 4.961, 19.825], [10.614, 7.885, 18.622], [2.574, 4.228, 16.308], [7.13, 6.484, 16.347], [0.91, 4.898, 15.706], [1.878, 8.766, 18.166], [5.146, 4.75, 12.656], [10.539, 1.147, 16.709], [9.084, 2.48, 16.824], [8.542, 10.128, 20.538], [7.413, 1.204, 16.661], [8.663, 7.499, 20.539], [3.466, 2.931, 11.994], [6.141, 10.356, 16.187], [7.417, 10.562, 18.33], [0.277, 5.273, 13.423], [4.793, 7.57, 14.193], [10.061, 0.262, 18.465], [3.699, 7.709, 15.745], [0.34, 3.093, 13.336], [6.152, 5.059, 15.432], [10.201, 7.024, 14.718], [5.099, 10.091, 20.753], [3.217, 2.496, 19.139], [8.88, 0.232, 15.957], [6.861, 5.594, 18.13]]}, "run_times": ["melt and quench of 2 cells with the learned potential PET-MAD, 64 runs (171 atoms): 2,213 to 5,624 s each on 4 vCPUs (AMD EPYC, Intel Xeon).", "r²SCAN relaxation, 128 runs (171 atoms): 453 to 12,162 s each on 16 vCPUs (AMD EPYC, Intel Xeon).", "HSE06 single point, 4 runs (171 atoms): 829 to 1,451 s each on 16 vCPUs (Intel Xeon)."]}